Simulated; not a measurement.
{"formula": "BaRhV2O8", "space_group": "P-3", "property": "magnetic ordering temperature, exchange couplings and magnons", "method": {"name": "r²SCAN fit to collinear orders' energies, with a classical Monte Carlo", "program": "The DFT code and UppASD 6.0.2", "known_error": "On insulators in our tests, it came within a quarter of the measured ordering temperature for 8 of 17, and was mostly too high."}, "notes": ["These values belong to the calculated collinear order, which may well not be the real one, and another order would have others.", "The couplings are from the energies of collinear orders, with the relaxed crystal held. 6 runs were made, in cells of up to 24 atoms. The k-meshes have 48 to 75 points.", "They are fitted to E = −Σ J e·e over pairs of unit vectors, so a positive J favours parallel spins. There are 3 couplings, out to 9.0 Å, which take in those of longer bonds. The fit has no separate term for one bond within that reach, at 8.99 Å, so its coupling is either missing or taken in by others. They have as many terms as there are energies, so nothing tests the fit.", "The magnons are from linear spin-wave theory without anisotropy.", "The Curie–Weiss temperature is much rougher than an ordering temperature, and can have the wrong sign where couplings compete.", "A coupling's neighbours are the number of such pairs that an atom of its first site has, on average.", "With the same couplings, quantum spins S would have mean-field and Curie–Weiss temperatures (S + 1)/S times as large as these classical ones.", "The remaining notes are on the crystal's structure and ground state.", "r²SCAN can choose the wrong magnetic order, or give one to a crystal that really has none."], "caution": "The crystal's structure or ground state is in some doubt; see the notes after the results.", "values": {"neel_temperature_K": 19, "mean_field_temperature_K": 27, "curie_weiss_temperature_K": 21, "model_keeps_the_order": true, "magnon_bandwidth_meV": 20, "fastest_magnon_speed_km_per_s": 2.5, "slowest_magnon_speed_km_per_s": 1.7, "mean_spins_with_what_they_induce_μB": {"Rh": 1.0}, "chief_couplings": [{"pair": "Rh–Rh", "distance_Å": 5.22, "neighbours": 6, "spins": "parallel", "J_meV": 1.03}, {"pair": "Rh–Rh", "distance_Å": 7.32, "neighbours": 2, "spins": "opposed", "J_meV": -0.31}, {"pair": "Rh–Rh", "distance_Å": 8.99, "neighbours": 6, "spins": "opposed", "J_meV": -0.02}]}, "structure": {"cell": {"a": 5.223, "c": 7.322}, "sites": [["Ba", "1a", 0, 0, 0], ["Rh", "1b", 0, 0, 0.5], ["V", "2d", "1/3", "2/3", 0.2743], ["O", "2d", "1/3", "2/3", 0.0485], ["O", "6g", 0.0521, 0.3186, 0.3365]], "relaxed_in": "r²SCAN", "starting_structure": "a calculated one from the Alexandria database"}, "ground_state": {"method": "r²SCAN", "program": "dft", "energy_above_hull_meV_per_atom": 66, "magnetic_order": "antiferromagnetic", "kind_of_order_is_decided_in_this_method": false}, "notes_on_the_results": {"notes": ["All of one atom's couplings add up to: Rh +6.93 meV. In such a sum each counts as positive where it favours this order. In the model, parallel spins lie 0.75 meV per spin above this order, with the structure held.", "In the model this order is stable against every small turn, so no spiral, canting or other order lies lower.", "The remaining notes are on the crystal's structure and ground state.", "The magnetic order is undecided, since the lowest states are too close to rank with confidence.", "The gap depends on the order: in r²SCAN and on the same k-points, another state, with a net moment of 1.0 μB per formula unit, has a gap that is 0.07 eV narrower.", "Without a U, the gap in r²SCAN of a compound with moments on an open d shell can be several times too narrow.", "The ground state leaves out spin–orbit coupling, which is strong on Rh, and can change or remove the moments, and with them the order and any gap."]}, "run_times": {"this_property": ["r²SCAN single point, 6 runs (24 atoms, spin-polarised): from 13 s (75 k-points) to 34 s (72 k-points) on 16 vCPUs (AMD EPYC), summing to 1.9 min.", "UppASD, classical Heisenberg Monte Carlo temperature scan with the model's ground state and spin waves (2 spins and 14 couplings per cell, supercells of some thousands of spins): 19 s on 16 vCPUs (AMD EPYC).", "Together these used 36 vCPU-minutes."]}}